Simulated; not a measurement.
{"formula": "Cs2Tm2HfTe6", "space_group": "C2/m", "property": "refractive index and optical absorption", "method": {"name": "r²SCAN+rVV10 by independent particles, moved to HSE06's gap, without excitons, local fields, phonons or spin–orbit coupling", "program": "our DFT code", "known_error": "We have no test with 4f electrons held in the core, and in our tests on 54 other crystals with direct gaps over 1.2 eV, it missed the refractive index measured below the gap by 3% on average."}, "notes": ["If p, d or f levels of Te form a band edge, spin–orbit coupling mixes them, which can brighten a weak or forbidden transition, though not one that parity forbids, and can shrink the spread between polarisations. The 4f electrons of Tm are held in the core, so every transition from or to them is missing, and the real crystal can absorb light below these onsets.", "The onsets share the error of HSE06's gap. In our tests on six semiconductors with 4f electrons in the core, HSE06's gap was narrower than the measured one, mostly an edge of absorption, by 0.35 eV on average and by up to 0.6.", "The remaining notes are on the crystal's structure and ground state.", "Tm is calculated as trivalent, with its 4f electrons held in the core, so their moment and levels are left out. Its PAW file is pslibrary's, regenerated with an added f projector that was set by agreement with VASP.", "Tm's empty 4f level may really lie below the conduction band, and narrow the gap.", "Without spin–orbit coupling, a narrow gap in r²SCAN+rVV10 of a compound of Sb, Te, Hg or Tl can be too wide as well as too narrow.", "With spin–orbit coupling a gap in r²SCAN+rVV10 is usually too narrow, so it needn't be nearer the real one than the gap without.", "The ground state's values with spin–orbit coupling are our DFT code's without it, plus the changes that VASP finds in r²SCAN, since our DFT code can't add it with our PAW files that hold 4f electrons in the core."], "caution": "Some of these results are doubtful; see the notes after them.", "structure": {"cell": {"a": 7.411, "b": 12.826, "c": 9.407, "beta": 105.98}, "sites": [["Cs", "4g", 0, 0.1705, 0], ["Tm", "4h", 0, 0.332, 0.5], ["Hf", "2c", 0, 0, 0.5], ["Te", "4i", 0.2581, 0, 0.3146], ["Te", "8j", 0.2273, 0.1586, 0.6874]], "relaxed_in": "r²SCAN+rVV10", "starting_structure": "a calculated one from the Alexandria database"}, "values": {"refractive_index_at_long_wavelengths": 2.6, "electronic_permittivity": 6.78, "refractive_index_at_589_nm": 3.23, "refractive_index_at_589_nm_by_polarisation": {"perpendicular to the ab plane": 2.69, "along a": 3.44, "along b": 3.49}, "birefringence_at_long_wavelengths": 0.267, "birefringence_at_589_nm": 0.803, "abbe_number": null, "onset_of_direct_absorption_at_1_per_μm_eV": 2.11, "onset_above_band_gap_eV": 0.69, "onset_of_direct_absorption_at_10_per_μm_eV": 2.32, "direct_absorption_at_589_nm_per_μm": 0.92, "efficiency_of_an_ideal_solar_cell_0.5_μm_thick_by_direct_absorption_percent": 13.1}, "ground_state": {"method": "r²SCAN+rVV10", "program": "our DFT code", "energy_above_hull_meV_per_atom": 7, "magnetic_order_without_4f_moments": "none"}, "notes_on_the_results": {"notes": ["Every transition is moved up by 0.44 eV, which makes the least direct gap 1.99 eV, as in HSE06. The band gap in HSE06 is 1.43 eV, and without phonons nothing is absorbed between the two.", "The transition across r²SCAN+rVV10's least direct gap, at Γ, is weak: its Kane energy 2|p|²/m is 0.58 eV, as a mean over polarisations. That is summed over the 2 transitions within about 0.03 eV of the lowest. The first transition at that point whose mean Kane energy is 1 eV or more lies 0.28 eV higher.", "Some polarisation reaches 1 per μm at 2.05 eV, and at 2.51 eV all of them do, a spread of 0.46 eV. The first polarisation lies along b and the last perpendicular to the ab plane, 90° apart.", "Up to 9 eV, the mean ε₂, smoothed by 0.1 eV, has peaks of 10 at 2.8 eV, 5.2 at 3.9 eV, 8.7 at 5.5 eV and 7.4 at 6.7 eV.", "Light of 589 nm lies above the direct gap, so the index there is the real part of a complex one, which we haven't tested and which can change fast with the wavelength. The mean index rises by 0.6895 from 656 to 486 nm, for an Abbe number of 3.2, which doesn't count, since the crystal absorbs at or near those wavelengths.", "Sunlight (AM1.5G) offers 31.7 mA/cm² above the band gap of 1.43 eV, of which a film 500 nm thick on a mirror, with no reflection at its front, absorbs 12.8 by direct transitions. With only the radiative loss of a perfect absorber with that gap, a film's efficiency would be 13.1%. With so indirect a gap a real film also absorbs with a phonon's help, as silicon does, and could be far more efficient.", "Spin–orbit coupling, which is left out, narrows the least direct gap by an estimated 0.37 eV, and may move the onsets by as much. The absorption at 589 nm could then be much stronger. A solar cell's efficiency could be far from this one.", "The remaining notes are on the crystal's structure and ground state.", "The ground state's band edges weren't searched for again with spin–orbit coupling, so its gap with that may be too wide."]}, "run_times": {"this_property": ["Our DFT code, HSE06 single point with band energies (11 atoms, 45 k-points, bands at 7 k-points): 3.9 min on 32 vCPUs (Intel Xeon).", "Our DFT code, r²SCAN+rVV10 single point with independent-particle optics (11 atoms, 45 k-points, 169 bands, k·p interpolation between the k-points): 4.0 min on 4 vCPUs (Intel Xeon).", "Our DFT code, r²SCAN+rVV10 single point with independent-particle optics (11 atoms, 45 k-points, 1 k-point for the optics, 39 empty bands): 99 s on 4 vCPUs (Intel Xeon).", "Together these used 2.5 vCPU-hours."]}}